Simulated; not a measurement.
{"material": "Sn(100) on MoB₂(10−14) (rhombohedral MoB₂ structure)", "family": "metal films on borides", "design": {"metal": "Sn(100)", "substrate": "MoB2(10-14)"}, "interface": "Sn(100) on MoB₂(10−14) (rhombohedral MoB₂ structure)", "metal_structure": "β-tin", "model": "A clean film on a clean face, at 0 K. It is strained to a common cell with at least six of its atoms to a layer, and never to a smaller one or a multiple of that, even where the two lattices match, so it usually meets the face at many different sites. The work of adhesion is the work to part them, or twice the metal's surface energy if that is less. The contact angle follows from it by the Young–Dupré equation.", "method": "r²SCAN+rVV10 with PAW at 450 eV, in the DFT code. The learned potential PET-MAD searched for the face's reconstruction and the film's placing, and DFT relaxed the lowest that it found, with the ceramic's lower half held and the film's outer layers rigid. There is no dipole correction. Each material's crystal and surface energy, and an insulator's band edges, were calculated once beforehand, and aren't among this design's timed runs.", "check_against_measurements": {"summary": "The work of adhesion was compared with published wetting, mostly read at second hand (Samsonov 1973, Passerone 2006 and 2007, and others). Nearly all is of liquid drops, whose works were divided by 0.78, the median ratio of the liquids' measured tensions to the calculated surface energies. On 18 pairs, changes were 1.21 J/m² off, against 1.36 for predicting none. All 18 were calculated to wet fully, though 13 were measured at over 90°, perhaps on oxidised faces. Each value is then twice the metal's surface energy, whatever the substrate. With one disputed pair, Cu on TiB₂, the method is no better than predicting no change. The height is unchecked. Those pairs are all on TiB₂, ZrB₂ and HfB₂, so the other borides are unchecked, as are films of Sb, Bi and compounds.", "properties": {"work of adhesion": {"bar": "missed, with an error in a change of 1.21 J/m² where at most 0.45 was allowed, and 55% of signs right where 80% were needed", "least_change_taken_as_resolved": "1.3 J/m²"}}}, "work_of_adhesion_J_per_m2": 1.19, "work_to_part_J_per_m2": 1.93, "work_to_part_before_sides_relax_J_per_m2": 2.26, "work_to_part_by_PET_MAD_J_per_m2": 1.47, "contact_angle_degrees": 0, "metal_surface_energy_J_per_m2": 0.59, "ceramic_surface_energy_mean_of_both_faces_J_per_m2": 2.72, "first_layer_above_highest_ceramic_atom_angstrom": 2.18, "first_layer_to_nearest_ceramic_atom": {"Sn–B": {"least_angstrom": 2.36, "mean_angstrom": 2.54}, "Sn–Mo": {"least_angstrom": 2.88, "mean_angstrom": 3.07}}, "in_the_top_angstrom_of_a_cell_of_the_bare_face": "4 B and 2 Mo", "area_angstrom2": 93.5, "film_principal_strains": [0.0259, -0.0149], "angle_as_laid_between_film_shortest_in_plane_bond_and_face_shortest_repeat_degrees": 14.5, "k_mesh": [4, 2, 1], "crystals": ["MoB₂ is indexed in R-3m, with a = 3.010 Å, c = 20.848 Å, as DFT relaxed it. It started from the Materials Project's entry mp-2331, which PET-MAD relaxed first."], "structure_relaxed_by_PET_MAD": {"cell_angstrom": [[-2.174, 5.613, 0.0], [-14.491, -5.613, 0.0], [0.0, 0.0, 29.966]], "elements": ["B", "B", "B", "B", "Mo", "Mo", "Mo", "Mo", "B", "B", "B", "B", "B", "B", "B", "B", "Mo", "Mo", "Mo", "Mo", "B", "B", "B", "B", "B", "B", "B", "B", "Mo", "Mo", "Mo", "Mo", "B", "B", "B", "B", "B", "B", "B", "B", "Mo", "Mo", "Mo", "Mo", "B", "B", "B", "B", "B", "B", "B", "B", "Mo", "Mo", "Mo", "Mo", "B", "B", "B", "B", "B", "B", "B", "B", "Mo", "Mo", "Mo", "Mo", "B", "B", "B", "B", "B", "B", "B", "B", "Mo", "Mo", "Mo", "Mo", "B", "B", "B", "B", "B", "B", "B", "B", "Mo", "Mo", "Mo", "Mo", "B", "B", "B", "B", "Sn", "Sn", "Sn", "Sn", "Sn", "Sn", "Sn", "Sn", "Sn", "Sn", "Sn", "Sn", "Sn", "Sn", "Sn", "Sn", "Sn", "Sn", "Sn", "Sn", "Sn", "Sn", "Sn", "Sn", "Sn", "Sn", "Sn", "Sn", "Sn", "Sn", "Sn", "Sn", "Sn", "Sn", "Sn", "Sn", "Sn", "Sn", "Sn", "Sn"], "positions_angstrom": [[-1.745, -0.674, 5.642], [-8.99, -3.481, 5.642], [-2.832, 2.132, 5.642], [-10.077, -0.674, 5.642], [-0.716, 1.337, 5.605], [-7.961, -1.469, 5.605], [-1.803, 4.144, 5.605], [-9.048, 1.337, 5.605], [-5.812, -2.251, 5.5], [-13.057, -5.057, 5.5], [-6.899, 0.556, 5.5], [-14.144, -2.251, 5.5], [-5.867, -0.658, 6.03], [-13.113, -3.465, 6.03], [-6.954, 2.148, 6.03], [-14.2, -0.658, 6.03], [-3.77, -1.46, 6.47], [-11.016, -4.266, 6.47], [-4.857, 1.346, 6.47], [-12.102, -1.46, 6.47], [-2.668, 0.582, 6.341], [-9.914, -2.225, 6.341], [-3.755, 3.388, 6.341], [-11.001, 0.582, 6.341], [-1.351, 1.091, 7.714], [-8.596, -1.716, 7.714], [-2.438, 3.897, 7.714], [-9.683, 1.091, 7.714], [-6.382, -2.472, 7.805], [-13.627, -5.278, 7.805], [-7.469, 0.335, 7.805], [-14.714, -2.472, 7.805], [-5.271, -0.428, 7.842], [-12.516, -3.234, 7.842], [-6.358, 2.379, 7.842], [-13.604, -0.428, 7.842], [-4.368, -1.692, 8.647], [-11.613, -4.498, 8.647], [-5.455, 1.115, 8.647], [-12.7, -1.692, 8.647], [-3.214, 0.369, 8.709], [-10.46, -2.438, 8.709], [-4.302, 3.175, 8.709], [-11.547, 0.369, 8.709], [-0.985, -0.382, 8.776], [-8.23, -3.188, 8.776], [-2.072, 2.425, 8.776], [-9.317, -0.382, 8.776], [-6.96, -2.698, 10.071], [-14.199, -5.502, 10.057], [-8.047, 0.109, 10.073], [-15.286, -2.695, 10.057], [-5.825, -0.644, 10.139], [-13.062, -3.446, 10.134], [-6.913, 2.164, 10.139], [-14.149, -0.64, 10.134], [-3.577, -1.387, 10.188], [-10.816, -4.191, 10.191], [-4.663, 1.42, 10.194], [-11.905, -1.386, 10.187], [-3.783, 0.144, 10.993], [-11.03, -2.659, 10.995], [-4.872, 2.954, 10.993], [-12.116, 0.144, 10.994], [-1.558, -0.604, 11.056], [-8.799, -3.409, 11.078], [-2.638, 2.205, 11.07], [-9.894, -0.606, 11.067], [-7.696, -1.369, 11.139], [-14.923, -4.172, 11.112], [-8.783, 1.436, 11.138], [-16.012, -1.36, 11.112], [-6.413, -0.867, 12.445], [-13.659, -3.692, 12.443], [-7.495, 1.926, 12.444], [-14.753, -0.868, 12.443], [-4.203, -1.632, 12.403], [-11.463, -4.445, 12.395], [-5.293, 1.173, 12.389], [-12.544, -1.635, 12.408], [-3.115, 0.402, 12.642], [-10.359, -2.4, 12.642], [-4.204, 3.209, 12.643], [-11.443, 0.401, 12.641], [-2.21, -0.86, 13.365], [-9.46, -3.669, 13.319], [-3.332, 1.932, 13.389], [-10.526, -0.854, 13.32], [-1.099, 1.198, 13.282], [-8.319, -1.615, 13.386], [-2.177, 3.979, 13.281], [-9.407, 1.195, 13.385], [-6.124, -2.378, 13.272], [-13.361, -5.182, 13.34], [-7.206, 0.431, 13.294], [-14.458, -2.379, 13.299], [-17.799, 2.789, 15.667], [-21.196, 1.466, 15.496], [-24.002, 0.389, 15.617], [-26.772, -0.688, 15.769], [-29.506, -1.756, 15.354], [-17.702, -0.401, 15.695], [-20.574, -1.521, 15.354], [-23.294, -2.564, 15.748], [-26.05, -3.635, 15.68], [-28.867, -4.734, 15.444], [-15.555, 0.421, 18.391], [-18.473, -0.714, 18.612], [-21.309, -1.818, 18.614], [-24.298, -2.969, 18.625], [-27.195, -4.098, 18.71], [-17.124, 3.041, 18.577], [-20.022, 1.916, 18.441], [-22.893, 0.797, 18.659], [-25.768, -0.311, 18.648], [-28.773, -1.481, 18.602], [-17.951, 2.714, 21.533], [-20.849, 1.592, 21.533], [-23.747, 0.469, 21.533], [-26.645, -0.653, 21.533], [-29.543, -1.776, 21.533], [-17.588, -0.372, 21.533], [-20.486, -1.495, 21.533], [-23.384, -2.618, 21.533], [-26.283, -3.74, 21.533], [-29.181, -4.863, 21.533], [-15.414, 0.469, 24.466], [-18.313, -0.653, 24.466], [-21.211, -1.776, 24.466], [-24.109, -2.898, 24.466], [-27.007, -4.021, 24.466], [-17.226, 2.995, 24.466], [-20.124, 1.873, 24.466], [-23.022, 0.75, 24.466], [-25.921, -0.372, 24.466], [-28.819, -1.495, 24.466]]}, "structure_relaxed_by_DFT": {"cell_angstrom": [[-2.174, 5.613, 0.0], [-14.491, -5.613, 0.0], [0.0, 0.0, 29.966]], "elements": ["B", "B", "B", "B", "Mo", "Mo", "Mo", "Mo", "B", "B", "B", "B", "B", "B", "B", "B", "Mo", "Mo", "Mo", "Mo", "B", "B", "B", "B", "B", "B", "B", "B", "Mo", "Mo", "Mo", "Mo", "B", "B", "B", "B", "B", "B", "B", "B", "Mo", "Mo", "Mo", "Mo", "B", "B", "B", "B", "B", "B", "B", "B", "Mo", "Mo", "Mo", "Mo", "B", "B", "B", "B", "B", "B", "B", "B", "Mo", "Mo", "Mo", "Mo", "B", "B", "B", "B", "B", "B", "B", "B", "Mo", "Mo", "Mo", "Mo", "B", "B", "B", "B", "B", "B", "B", "B", "Mo", "Mo", "Mo", "Mo", "B", "B", "B", "B", "Sn", "Sn", "Sn", "Sn", "Sn", "Sn", "Sn", "Sn", "Sn", "Sn", "Sn", "Sn", "Sn", "Sn", "Sn", "Sn", "Sn", "Sn", "Sn", "Sn", "Sn", "Sn", "Sn", "Sn", "Sn", "Sn", "Sn", "Sn", "Sn", "Sn", "Sn", "Sn", "Sn", "Sn", "Sn", "Sn", "Sn", "Sn", "Sn", "Sn"], "positions_angstrom": [[-1.745, -0.674, 5.642], [-8.99, -3.481, 5.642], [-2.832, 2.132, 5.642], [-10.077, -0.674, 5.642], [-0.716, 1.337, 5.605], [-7.961, -1.469, 5.605], [-1.803, 4.144, 5.605], [-9.048, 1.337, 5.605], [-5.812, -2.251, 5.5], [-13.057, -5.057, 5.5], [-6.899, 0.556, 5.5], [-14.144, -2.251, 5.5], [-5.867, -0.658, 6.03], [-13.113, -3.465, 6.03], [-6.954, 2.148, 6.03], [-14.2, -0.658, 6.03], [-3.77, -1.46, 6.47], [-11.016, -4.266, 6.47], [-4.857, 1.346, 6.47], [-12.102, -1.46, 6.47], [-2.668, 0.582, 6.341], [-9.914, -2.225, 6.341], [-3.755, 3.388, 6.341], [-11.001, 0.582, 6.341], [-1.351, 1.091, 7.714], [-8.596, -1.716, 7.714], [-2.438, 3.897, 7.714], [-9.683, 1.091, 7.714], [-6.382, -2.472, 7.805], [-13.627, -5.278, 7.805], [-7.469, 0.335, 7.805], [-14.714, -2.472, 7.805], [-5.271, -0.428, 7.842], [-12.516, -3.234, 7.842], [-6.358, 2.379, 7.842], [-13.604, -0.428, 7.842], [-4.368, -1.692, 8.647], [-11.613, -4.498, 8.647], [-5.455, 1.115, 8.647], [-12.7, -1.692, 8.647], [-3.214, 0.369, 8.709], [-10.46, -2.438, 8.709], [-4.302, 3.175, 8.709], [-11.547, 0.369, 8.709], [-0.985, -0.382, 8.776], [-8.23, -3.188, 8.776], [-2.072, 2.425, 8.776], [-9.317, -0.382, 8.776], [-6.987, -2.706, 10.048], [-14.222, -5.509, 10.041], [-8.068, 0.102, 10.047], [-15.315, -2.705, 10.04], [-5.83, -0.645, 10.127], [-13.071, -3.453, 10.126], [-6.918, 2.162, 10.127], [-14.16, -0.64, 10.126], [-3.594, -1.392, 10.182], [-10.832, -4.196, 10.179], [-4.685, 1.413, 10.186], [-11.923, -1.391, 10.178], [-3.79, 0.146, 10.976], [-11.035, -2.66, 10.977], [-4.877, 2.952, 10.976], [-12.122, 0.145, 10.977], [-1.567, -0.608, 11.041], [-8.81, -3.413, 11.058], [-2.656, 2.198, 11.042], [-9.899, -0.607, 11.047], [-7.695, -1.365, 11.112], [-14.931, -4.173, 11.101], [-8.781, 1.438, 11.112], [-16.02, -1.361, 11.101], [-6.422, -0.871, 12.4], [-13.672, -3.69, 12.406], [-7.507, 1.93, 12.4], [-14.764, -0.871, 12.406], [-4.199, -1.627, 12.39], [-11.466, -4.442, 12.374], [-5.292, 1.178, 12.372], [-12.539, -1.63, 12.392], [-3.12, 0.409, 12.626], [-10.364, -2.403, 12.625], [-4.204, 3.208, 12.626], [-11.453, 0.406, 12.625], [-2.188, -0.848, 13.321], [-9.464, -3.666, 13.32], [-3.316, 1.943, 13.378], [-10.528, -0.851, 13.298], [-1.1, 1.209, 13.268], [-8.311, -1.615, 13.347], [-2.172, 3.977, 13.268], [-9.405, 1.208, 13.347], [-6.163, -2.387, 13.198], [-13.376, -5.182, 13.278], [-7.237, 0.424, 13.21], [-14.494, -2.388, 13.236], [-17.749, 2.806, 15.668], [-21.106, 1.507, 15.485], [-23.898, 0.422, 15.573], [-26.725, -0.67, 15.716], [-29.49, -1.741, 15.31], [-17.683, -0.396, 15.673], [-20.543, -1.503, 15.367], [-23.285, -2.568, 15.661], [-26.102, -3.656, 15.723], [-28.887, -4.735, 15.38], [-15.554, 0.424, 18.255], [-18.523, -0.725, 18.561], [-21.342, -1.82, 18.461], [-24.29, -2.959, 18.512], [-27.226, -4.096, 18.636], [-17.047, 3.073, 18.552], [-20.002, 1.929, 18.338], [-22.833, 0.83, 18.605], [-25.757, -0.3, 18.539], [-28.732, -1.452, 18.455], [-17.958, 2.717, 21.437], [-20.856, 1.595, 21.437], [-23.754, 0.472, 21.437], [-26.652, -0.65, 21.437], [-29.55, -1.773, 21.437], [-17.595, -0.37, 21.437], [-20.493, -1.492, 21.437], [-23.392, -2.615, 21.437], [-26.29, -3.737, 21.437], [-29.188, -4.86, 21.437], [-15.422, 0.472, 24.37], [-18.32, -0.65, 24.37], [-21.218, -1.773, 24.37], [-24.116, -2.895, 24.37], [-27.014, -4.018, 24.37], [-17.233, 2.998, 24.37], [-20.131, 1.876, 24.37], [-23.03, 0.753, 24.37], [-25.928, -0.37, 24.37], [-28.826, -1.492, 24.37]]}, "work_of_adhesion_is_capped": "The calculated work to part is larger than the metal's own work of cohesion, so the work of adhesion is the latter. The work to part is the interface's, and a margin of under about 0.1 J/m² doesn't settle which would break first.", "run_times": ["search of a film's placings with PET-MAD (136 atoms): 74 s on 16 vCPUs (AMD EPYC).", "r²SCAN+rVV10 relaxation of a slab, 5 runs (40 to 136 atoms): 42 to 663 s each on 16 vCPUs (AMD EPYC, Intel Xeon)."]}